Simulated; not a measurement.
{"formula": "YCoP", "space_group": "P6_3/mmc", "property": "Bader charges", "method": {"name": "r²SCAN, with Bader's analysis of the density", "program": "our DFT code", "known_error": "In our tests on over 100 crystals, our DFT code's and VASP's mean charges of an element differed by 0.01 e in the median, and by about 0.3 e at most, in perchlorates, where our DFT code's match a calculation with all the electrons."}, "notes": ["A Bader charge is not an oxidation state: in a salt it's usually smaller, and in an alloy it also counts how the atoms share the space.", "Our own script averages the atoms' charges, and gives any maximum of the density on a bond between two like atoms of a non-metal or metalloid to those atoms.", "Electrons between the atoms, as in an electride, count as an atom's unless the density has a maximum there.", "The remaining notes are on the crystal's structure and ground state.", "r²SCAN puts the magnetic metals Cr, Fe and Co too low in energy beside many of their compounds, so one that has been made can seem unstable, most of all where that element is among its competing phases.", "r²SCAN can give a metal moments that are too large, or that the real one lacks, and can choose the wrong order."], "structure": {"cell": {"a": 3.79, "c": 8.136}, "sites": [["Y", "2a", 0, 0, 0], ["Co", "2c", "1/3", "2/3", 0.25], ["P", "2d", "1/3", "2/3", 0.75]], "relaxed_in": "r²SCAN", "starting_structure": "a calculated one from the Alexandria database"}, "values": {"mean_charges_e": {"Y": 1.73, "Co": -0.52, "P": -1.21}, "mean_basin_volumes_Å3": {"Y": 14.7, "Co": 15.7, "P": 20.2}}, "ground_state": {"method": "r²SCAN", "program": "our DFT code", "energy_above_hull_meV_per_atom": 165, "magnetic_order": "antiferromagnetic"}, "run_times": {"this_property": ["Our DFT code, r²SCAN single point with Bader charges (6 atoms, 1,014 k-points, spin-polarised): 96 s on 4 vCPUs (AMD EPYC)."]}}